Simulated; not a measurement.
{"formula": "La4BiSe2S", "space_group": "Imma", "property": "orbital make-up of the electronic states", "method": {"name": "r²SCAN+rVV10, with Löwdin's projections of the states", "program": "our DFT code", "known_error": "In our tests on 61 crystals, our DFT code and VASP agreed within 0.05 eV on a centre and 1 point on a share nine times in ten, but another choice of orbitals often changes a share by 10 to 60% of itself, and typically moves a centre by 0.1 eV, or by 0.3 for an early metal's d and 0.7 for a metal's p."}, "notes": ["Our DFT code projects the states on free atoms' orbitals, made orthogonal by Löwdin's method, and our own script averages over energy, so counts and shares are approximate.", "A shell's centre is the mean energy of the middle 80% of its filled states, over all its element's atoms, and its marks are the means around their 10% and 90% points. Its count includes its share of the bonds, so a formally empty shell has one too.", "Energies are from the Fermi level, and states are counted down to −12 eV, or −17 for La 5d, Bi 6s, Bi 6p, Se 4p and S 3p. A shell may have gaps between its marks, so its centre is a mean and needn't be a level. Weight in a distant band can pull a mark far out, and the centre too.", "Densities of states are of both spins, and are converged to about 5%, except beside narrow peaks and in dips. Those at the Fermi level are averaged over about 0.1 eV, so beside a steep edge they take in its tail.", "The rest of the states lies in shells that aren't named, such as most elements' outer s, or in no orbital, as between the atoms. Most metals' empty p shells aren't projected on, so their neighbours' counts and shares take in part of that weight.", "The d shell of La is wide enough to take in part of the neighbours' states, so its weight in the filled states and at the Fermi level can be too high.", "The f shell of La is empty in the free atom, so its count is mixed in from other states, and its weight in the filled states and at the Fermi level depends much on the projection.", "These states are calculated without spin–orbit coupling, which would split Bi 6p and Se 4p."], "values": {"filled_shells": {"La 5d": {"electrons_per_atom": 2.1, "centre_eV": null, "lower_mark_eV": null, "upper_mark_eV": -0.4}, "La 4f": {"electrons_per_atom": 0.2, "centre_eV": -2.15, "lower_mark_eV": -4.7, "upper_mark_eV": -0.2}, "Bi 6s": {"electrons_per_atom": 1.5, "centre_eV": -10.94, "lower_mark_eV": -11.0, "upper_mark_eV": -10.8}, "Bi 6p": {"electrons_per_atom": 3.6, "centre_eV": -2.38, "lower_mark_eV": -3.4, "upper_mark_eV": -1.8}, "Se 4p": {"electrons_per_atom": 4.5, "centre_eV": -4.35, "lower_mark_eV": -5.1, "upper_mark_eV": -3.5}, "S 3p": {"electrons_per_atom": 4.6, "centre_eV": -4.52, "lower_mark_eV": -5.1, "upper_mark_eV": -3.8}}, "states_at_the_fermi_level_per_eV_per_atom": 0.51, "mean_states_per_eV_per_atom_in_ranges_from_the_fermi_level": {"−1.5 to 0 eV": 0.25, "−0.3 to 0 eV": 0.41, "0 to 0.3 eV": 0.55, "0 to 1.5 eV": 1.28}, "shares_at_the_fermi_level_percent": {"La 5d": 71, "La 4f": 16, "Bi 6p": 3, "Se 4p": 3, "S 3p": 1, "the rest": 5}, "states_at_the_fermi_level_per_eV_per_atom_of_its_element": {"La 5d": 0.73, "La 4f": 0.17, "Bi 6s": 0.001, "Bi 6p": 0.14, "Se 4p": 0.059, "S 3p": 0.046}}, "structure": {"cell": {"a": 8.731, "b": 8.744, "c": 12.363}, "sites": [["La", "8h", 0, 0.0102, 0.7428], ["La", "8i", 0.2347, 0.25, 0.5057], ["Bi", "4a", 0, 0, 0], ["Se", "4b", 0, 0, 0.5], ["Se", "4c", 0.25, 0.25, 0.25], ["S", "4d", 0.25, 0.25, 0.75]], "relaxed_in": "r²SCAN+rVV10", "starting_structure": "a calculated one from the Alexandria database"}, "ground_state": {"method": "r²SCAN+rVV10", "program": "our DFT code", "energy_above_hull_meV_per_atom": 54, "magnetic_order": "none"}, "notes_on_the_results": {"notes": ["Part of La 5d lies far down, among the s bands, which pull its lower mark down to −8.8 eV, and can pull its centre too, which comes out at −3.06 eV, so neither is given as a value.", "Within 1.5 eV of the Fermi level the density of states, per eV and atom and averaged over about 0.1 eV, is highest (6.52) at the upper end of that range. Within 1.5 eV of the Fermi level it is lowest (0.058) at −1.35 eV."]}, "run_times": {"this_property": ["Our DFT code, r²SCAN+rVV10 single point with density of states (16 atoms, 5×5×5 k-mesh, 9×9×9 k-mesh for the density of states): 96 s on 16 vCPUs (Intel Xeon)."]}}